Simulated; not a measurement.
{"formula": "Al3CrO6", "space_group": "Pc", "property": "quasiparticle band gap", "method": {"name": "G₀W₀ from r²SCAN, without phonons or spin–orbit coupling, but for the values that name the coupling", "program": "VASP 6.6.1", "known_error": "In our tests on 16 magnetic insulators of 3d metals, G₀W₀ from r²SCAN missed the measured gap, mostly an optical one, by 0.35 eV on average and by 1.1 at worst, and was usually too narrow."}, "notes": ["The d orbitals of Cr are filled as in the ground state, but neither r²SCAN nor G₀W₀ has a U.", "Whether the gap is direct is judged in the zone of the magnetic cell, which is twice as large as the crystal's primitive cell and folds its bands.", "Excitations within a partly filled d shell can absorb light far below this gap.", "VASP gives the quasiparticle levels, in the ground state's magnetic order, and our own scripts extrapolate them in k-points and basis and interpolate them between k-points.", "The remaining notes are on the crystal's structure and ground state.", "r²SCAN+U can choose the wrong magnetic order, or give one to a crystal that really has none."], "caution": "Some of these results are doubtful; see the notes after them.", "values": {"band_gap_eV": 5.05, "gap_type": "indirect, but nearly direct", "least_direct_gap_eV": 5.06, "numerical_error_eV": 0.2, "band_gap_with_spin_orbit_eV": 5.03, "band_gap_in_r²SCAN_eV": 3.28, "quasiparticle_weight_at_valence_top": 0.74, "quasiparticle_weight_at_conduction_bottom": 0.75}, "structure": {"cell": {"a": 5.186, "b": 4.821, "c": 7.096, "beta": 95.73}, "sites": [["Al", "2a", 0, 0.0016, 0], ["Al", "2a", 0.09, 0.4976, 0.7058], ["Al", "2a", 0.4932, 0.4983, 0.5025], ["Cr", "2a", 0.595, 0.0019, 0.2031], ["O", "2a", 0.141, 0.3429, 0.9496], ["O", "2a", 0.2842, 0.1994, 0.5972], ["O", "2a", 0.442, 0.3623, 0.2573], ["O", "2a", 0.6478, 0.1643, 0.9551], ["O", "2a", 0.7945, 0.3099, 0.599], ["O", "2a", 0.9555, 0.154, 0.2581]], "relaxed_in": "r²SCAN+U (U = 1 eV on Cr)", "starting_structure": "a calculated one from the Materials Project"}, "ground_state": {"method": "r²SCAN+U", "program": "our DFT code", "energy_above_hull_meV_per_atom": 17, "band_gap_eV": 3.72, "magnetic_order": "antiferromagnetic"}, "notes_on_the_results": {"notes": ["Other k-points, in another valley or along a flat band, lie so near an edge in energy that whether the gap is direct is too close to tell.", "By their charge within the atoms' spheres, the states at the top are 73% Cr d and 17% O p, and those at the bottom 76% Cr d and 12% O p. In these runs r²SCAN's own gap is 3.28 eV. The electrons' permittivity ε∞, in the RPA on r²SCAN's orbitals, is 3.5 on the finest mesh. The quasiparticles' weights Z are 0.74 at the top and 0.75 at the bottom.", "Convergence: meshes of 2 and 8 k-points, with the screening and the empty bands cut off at 100 eV, put the two edge states 5.51 eV apart. Extrapolating the mesh changes that by 0.00 eV, and extrapolating the basis by −0.46 eV. These steps are numerical, and only their sum is G₀W₀'s gap. The basis's effect was found on a coarse mesh, in the chemical cell with parallel spins, with cutoffs of up to 330 eV, and carried to these states by a fit on their orbitals. The gap's numerical error is about ±0.20 eV, mostly from the basis.", "With spin–orbit coupling and the spins along c, the gap is 5.03 eV. The shifts are those of like states in PBEsol+U, at the edges' k-points and others near them in energy. They are found in a fixed potential, so any reordering of the d orbitals is left out. Self-consistent r²SCAN+U was tried first, but didn't finish, or didn't reach this state or find its like levels."]}, "run_times": {"this_property": ["VASP, G₀W₀@r²SCAN quasiparticle energies with ground states in r²SCAN+U and r²SCAN, 2 runs (2 k-points, 100 eV screening cutoff, spin-polarised): 2.9 min (20 atoms, 464 bands) and 13 min (40 atoms, 928 bands) on 16 vCPUs (AMD EPYC).", "VASP, G₀W₀@r²SCAN quasiparticle energies with ground states in r²SCAN+U and r²SCAN, 3 runs (spin-polarised): from 13 min (20 atoms, 2 k-points, 1,728 bands, 260 eV screening cutoff) to 32 min (40 atoms, 2×2×2 k-mesh, 928 bands, 100 eV screening cutoff) on 32 vCPUs, summing to 65 min.", "VASP, r²SCAN+U band energies with and without spin–orbit coupling, including ground states in r²SCAN+U and r²SCAN, with its SCF unconverged (40 atoms, 1 k-point, spin-polarised): 60 min on 16 vCPUs (Intel Xeon).", "VASP, PBEsol+U band energies with and without spin–orbit coupling, including ground states in r²SCAN+U, r²SCAN and PBEsol+U (40 atoms, 1 k-point, spin-polarised): 7.3 min on 16 vCPUs (AMD EPYC).", "Together these used 57 vCPU-hours."]}}